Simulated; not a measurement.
{"formula": "Ca2Ni", "space_group": "C2/m", "property": "Bader charges", "method": {"name": "r²SCAN+rVV10, with Bader's analysis of the density", "program": "our DFT code", "known_error": "In our tests on over 100 crystals, our DFT code's and VASP's mean charges of an element differed by 0.01 e in the median, and by about 0.3 e at most, in perchlorates, where our DFT code's match a calculation with all the electrons."}, "notes": ["Sites are numbered by element in the order of the structure's list, and are given only where an element's atoms differ by 0.05 e or more.", "A Bader charge is not an oxidation state: in a salt it's usually smaller, and in an alloy it also counts how the atoms share the space.", "Our own script averages the atoms' charges, and gives any maximum of the density on a bond between two like atoms of a non-metal or metalloid to those atoms.", "Electrons between the atoms, as in an electride, count as an atom's unless the density has a maximum there."], "values": {"mean_charges_e": {"Ca": 1.04, "Ni": -2.07}, "charges_of_unlike_sites_e": {"Ca1": 1.17, "Ca2": 0.9}, "mean_basin_volumes_Å3": {"Ca": 21.1, "Ni": 40.0}}, "structure": {"cell": {"a": 12.454, "b": 3.956, "c": 8.458, "beta": 127.92}, "sites": [["Ca", "4i", 0.0749, 0, 0.3741], ["Ca", "4i", 0.3139, 0, 0.9059], ["Ni", "4i", 0.395, 0, 0.343]], "relaxed_in": "r²SCAN+rVV10", "starting_structure": "a calculated one from the Alexandria database"}, "ground_state": {"method": "r²SCAN+rVV10", "program": "our DFT code", "energy_above_hull_meV_per_atom": 52, "magnetic_order": "none"}, "notes_on_the_results": {"notes": ["The remaining notes are on the crystal's structure and ground state.", "Another structure of this formula, one from OQMD in space group Pnma, lies 43 meV per atom below the crystal."]}, "run_times": {"this_property": ["Our DFT code, r²SCAN+rVV10 single point with Bader charges (6 atoms, 540 k-points): 13 s on 16 vCPUs (AMD EPYC)."]}}